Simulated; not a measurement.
{"formula": "TiS3", "space_group": "P2_1/m", "property": "each d shell's own U and V, and the gap and moments with them", "method": {"name": "linear response for U and V in r²SCAN, starting from the crystal as relaxed in r²SCAN+rVV10", "program": "dft", "settings": {"element": "Ti"}, "run_in": "r²SCAN+U+V", "as_run": ["The DFT code calculated U and V by linear response in r²SCAN, without spin and with no atom moved, and repeated that until they were self-consistent."], "by_quantity": ["band gap: r²SCAN with its own U and V"], "in_general": "U, the repulsion within a d shell, and V, that with the ligands' p shells, come from their occupations' response to shifted levels, self-consistently in r²SCAN, on the ground state's structure and magnetic order. A U belongs to its functional and orbitals, here the 2+ ions'. Gaps missed measured ones by 0.4 eV on average in chlorides, bromides and chalcogenides, and 1 in oxides. MnF₂'s is over 3 eV too narrow. The DFT code calculates the states, their responses and each U and V. Our own scripts take means, gaps and orbitals' shares from its outputs, and the middle of any V that it gives only as a range.", "caveats": ["U and V are calculated, but the orbitals on which they act were chosen here partly for giving gaps nearer to some measured ones, perhaps including this crystal's."]}, "notes": ["The DFT code calculated U and V by linear response in r²SCAN, without spin and with no atom moved, and repeated that until they were self-consistent."], "values": {"mean_U_by_linear_response_in_r²SCAN_in_eV": 5.25, "mean_V_to_the_ligands_by_linear_response_in_r²SCAN_in_eV": 0.34, "band_gap_by_r²SCAN+U+V_in_eV": 1.21, "band_gap_by_r²SCAN+U_with_its_own_U_and_no_V_in_eV": 1.11, "largest_moment_of_an_atom_by_r²SCAN+U+V_in_μB": 0}, "structure": {"cell": {"a": 4.996, "b": 3.402, "c": 8.818, "beta": 97.44}, "sites": [["Ti", "2e", 0.2155, 0.25, 0.3476], ["S", "2e", 0.0293, 0.25, 0.822], ["S", "2e", 0.6227, 0.25, 0.8254], ["S", "2e", 0.7381, 0.25, 0.4498]], "relaxed_in": "r²SCAN+rVV10", "starting_structure": "a measured one from the Crystallography Open Database"}, "notes_on_the_results": {"notes": ["U: Ti 5.25 eV. V: Ti–S 0.37 eV at 2.46 Å and 0.39 eV at 2.65 Å, with 0.29 eV at lengths between.", "Raising the d levels of one Ti atom drives electrons out of its shell at 0.618 per eV with the potential held, and at 0.149 once the other electrons have responded. U is roughly the difference of those two rates' reciprocals.", "Occupations of the natural d orbitals, out of 1: Ti, 2.25 electrons, 0.31 × 2, 0.25, 0.19, 0.07 of each spin.", "Band gap: U and V give 1.21 eV, the same U alone gives 1.11 eV, and plain r²SCAN gives 0.49 eV.", "Within 0.3 eV of the k-mesh's band edges, the valence band is 79% S p and 20% Ti d, and the conduction band 67% Ti d and 22% S p. Here d is counted on the 2+ ions' orbitals."]}, "run_times": {"this_calculation": ["r²SCAN+U+V self-consistent Hubbard parameters by DFPT with ground states and bands (8 atoms, 12 k-points, 12-point q-mesh): 7.0 min on 4 vCPUs (Intel Xeon)."]}}